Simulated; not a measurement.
{"material": "amorphous Ge₈Si₈Se₇₅Te₉", "family": "selector and phase-change alloys", "design": {"base": "Se", "second": "Ge", "second_percent": 8, "third": "Te", "third_percent": 9, "fourth": "Si", "fourth_percent": 8}, "nominal_atomic_percent": {"Ge": 8.0, "Se": 75.0, "Si": 8.0, "Te": 9.0}, "method": "One cell of this glass, which learned potentials quenched from the melt and DFT then relaxed. One cell's values scatter about the glass's. The melts were cooled under a load, which was chosen to bring six trial glasses near their measured densities. So fast a quench leaves more disorder than a real glass has, and the composition may really crystallise or unmix. VASP then calculated the cells in r²SCAN+rVV10 at one k-point, without spin. A cell counts as relaxed if no force is over 0.15 eV/Å. A learned potential proposes how the ions follow a strain or a field, and directions in which it slides are pinned. That can leave one cell's modulus a fifth too high. The moduli are Voigt's averages, an upper bound. Neighbours are counted within 0.4 Å of the sum of their covalent radii but not across four-membered rings, and their means are over the atoms. The mean bond length averages each kind of bond's median. The formation energy is from the elements' crystals and molecules, whose runs had their own cutoff and k-meshes, with no correction. The electrons' responses are plain r²SCAN's. The spectrum is of independent electrons on a finer mesh, with the empty bands raised by HSE06's shift. Tauc's line is fitted where α is 100,000 to 400,000 per cm. The index is at 1550 nm, from that spectrum alone. The index leaves out the defects' absorption, below the Tauc gap or under 0.25 eV in r²SCAN. A nearly gapless cell's index can be a fifth from the others'.", "check_against_measurements": {"summary": "Against measurements on chalcogenide films and glasses, this method's mean error, and its root-mean-square error in a change, were: density 3% low and 4% (32 cases, and 1 with no value); Young's modulus 14% low and 20% (32 cases); index 7% high and 11% (18 cases); dielectric constant κ 4% high and 24% (8 cases, and 2 with no value); Tauc gap 22% low and 29% (27 cases). Over amorphous materials of all sorts, they were 1% high and 2% for 50 bond lengths, and 1% high and 13% for 53 coordination numbers. Between like materials the Tauc gap did no better than predicting no change. There were too few cases to judge dielectric constant κ. No formation energy or thermal conductivity was compared.", "properties": {"density": {"bar": "met", "least_change_taken_as_resolved": "10%"}, "Young's modulus": {"bar": "missed, with an error in a change of 20%, against a bar of 13% and 44% for predicting no change", "least_change_taken_as_resolved": "22%"}, "refractive index": {"bar": "missed, with an error in a change of 11%, against a bar of 3.5% and 22% for predicting no change", "least_change_taken_as_resolved": "13%"}, "mean bond length": {"bar": "missed, with an error in a change of 2.7% among films, against a bar of 2% and 22% for predicting no change", "least_change_taken_as_resolved": "4%"}, "mean coordination number": {"bar": "missed, with an error in a change of 13% (15% among films), against a bar of 10% and 69% for predicting no change", "least_change_taken_as_resolved": "17%"}}, "failed": {"Tauc gap, between like materials": "an error in a change of 29%, against a bar of 9% and 24% for predicting no change"}}, "atoms_in_the_cell": {"Ge": 8, "Se": 75, "Si": 8, "Te": 9}, "density_g_per_cm3": 4.247, "youngs_modulus_gpa": 15.845, "mean_coordination": 2.34, "mean_bond_length_angstrom": 2.388, "formation_energy_ev_per_atom": -0.098, "static_dielectric_constant": 9.659, "refractive_index": 2.686, "tauc_gap_ev": 1.303, "bulk_modulus_gpa": 12.641, "shear_modulus_gpa": 6.136, "electronic_dielectric_constant": 7.327, "hse06_gap_between_levels_at_gamma_ev": 1.018, "failures": [], "structure_from_the_learned_potential": {"cubic_cell_side_angstrom": 14.598, "positions_angstrom": {"Ge": [[3.064, 10.232, 11.116], [13.288, 2.172, 6.177], [12.572, 5.177, 4.081], [12.599, 0.5, 0.216], [7.543, 5.438, 12.333], [12.56, 10.938, 11.536], [6.127, 0.491, 5.293], [11.745, 7.969, 1.677]], "Se": [[12.669, 13.27, 11.827], [13.606, 9.458, 13.11], [11.236, 0.747, 2.168], [7.148, 3.921, 1.214], [4.266, 5.017, 4.263], [5.338, 8.627, 13.312], [11.478, 3.59, 5.447], [10.169, 0.367, 9.682], [3.382, 10.374, 5.044], [4.209, 13.941, 10.129], [1.199, 12.54, 7.79], [3.344, 2.872, 8.725], [13.279, 1.971, 8.565], [9.858, 0.208, 7.384], [0.387, 5.273, 8.729], [13.131, 4.008, 2.047], [10.764, 7.037, 14.325], [14.518, 3.126, 13.005], [6.463, 11.19, 8.748], [12.976, 14.545, 5.529], [9.694, 5.71, 8.401], [6.76, 12.526, 14.104], [3.013, 10.094, 8.737], [11.483, 13.22, 13.865], [10.763, 6.632, 3.425], [8.458, 12.83, 1.071], [11.232, 10.232, 1.952], [3.685, 14.564, 13.918], [4.984, 1.452, 3.458], [2.919, 0.22, 3.77], [11.957, 7.103, 10.826], [5.987, 0.041, 13.403], [8.29, 14.485, 4.472], [13.311, 12.402, 8.141], [4.88, 2.983, 12.341], [9.089, 3.412, 8.533], [9.496, 3.835, 1.45], [8.159, 7.51, 11.345], [12.042, 7.605, 7.091], [13.358, 10.384, 9.357], [9.489, 1.546, 0.836], [9.645, 4.354, 12.027], [7.879, 3.921, 4.937], [6.703, 7.554, 4.448], [14.009, 12.695, 2.037], [0.266, 14.508, 0.715], [6.753, 9.323, 0.42], [1.702, 11.813, 12.235], [3.139, 8.105, 5.726], [6.017, 5.392, 7.545], [1.682, 0.184, 7.407], [1.989, 5.441, 1.931], [6.629, 11.592, 6.446], [3.139, 4.346, 13.191], [1.778, 10.691, 3.401], [13.011, 4.152, 9.32], [4.898, 13.131, 5.956], [14.131, 7.798, 1.557], [2.081, 4.376, 10.09], [12.367, 2.183, 13.124], [5.368, 10.372, 11.692], [10.344, 10.186, 12.076], [0.811, 3.186, 5.595], [6.208, 1.578, 7.433], [7.587, 12.59, 3.248], [2.23, 8.042, 11.572], [8.089, 14.313, 10.566], [11.036, 12.172, 4.94], [6.876, 5.874, 14.587], [5.878, 4.505, 10.905], [5.186, 10.044, 2.038], [8.274, 12.017, 10.038], [3.835, 8.098, 2.014], [14.276, 5.433, 13.429], [1.145, 0.682, 11.169]], "Si": [[4.468, 7.274, 4.045], [2.768, 13.828, 11.887], [14.457, 5.591, 1.091], [7.312, 3.552, 7.128], [11.618, 8.389, 12.71], [9.881, 6.168, 10.654], [2.582, 0.81, 9.403], [6.262, 5.476, 5.279]], "Te": [[0.37, 12.78, 4.414], [1.024, 1.88, 3.401], [10.201, 9.796, 4.423], [10.237, 12.158, 7.39], [2.751, 3.239, 0.91], [13.478, 8.836, 5.351], [3.167, 7.54, 9.234], [0.059, 6.376, 5.162], [9.941, 9.048, 7.367]]}}, "structure_relaxed_by_dft": {"cubic_cell_side_angstrom": 14.549, "positions_angstrom": {"Ge": [[3.0, 10.237, 11.278], [13.251, 2.176, 6.096], [12.616, 5.231, 4.049], [12.472, 0.647, 0.071], [7.521, 5.505, 12.159], [12.606, 10.938, 11.598], [6.189, 0.548, 5.201], [11.636, 7.888, 1.662]], "Se": [[12.71, 13.283, 11.723], [13.599, 9.41, 13.168], [11.091, 0.863, 2.028], [7.147, 4.243, 1.256], [4.283, 5.082, 4.36], [5.563, 8.801, 13.319], [11.488, 3.634, 5.398], [9.821, 14.417, 9.637], [2.995, 10.367, 5.153], [4.22, 13.761, 10.285], [1.189, 12.397, 7.537], [3.442, 2.74, 8.722], [13.09, 1.785, 8.456], [9.201, 14.082, 7.435], [0.474, 5.017, 8.667], [13.201, 4.014, 2.032], [10.772, 6.903, 14.228], [14.53, 3.179, 12.927], [6.316, 10.87, 8.398], [12.691, 0.061, 5.21], [10.007, 5.483, 8.252], [6.598, 12.552, 14.224], [2.877, 9.989, 8.897], [11.307, 13.369, 13.624], [10.73, 6.583, 3.453], [8.519, 13.018, 0.929], [10.849, 10.137, 1.761], [3.573, 0.066, 13.999], [4.95, 1.553, 3.45], [2.938, 0.263, 3.69], [11.993, 7.099, 10.762], [5.869, 0.143, 13.494], [8.396, 0.345, 4.359], [13.44, 12.4, 8.311], [4.858, 3.025, 12.364], [9.162, 3.262, 8.502], [9.464, 3.999, 1.549], [8.149, 7.488, 10.974], [11.726, 8.021, 7.174], [13.426, 10.345, 9.439], [9.351, 1.74, 0.742], [9.623, 4.391, 11.944], [7.897, 3.878, 4.904], [6.801, 7.539, 4.409], [13.799, 12.754, 1.838], [0.179, 14.542, 0.54], [6.812, 9.536, 0.594], [1.607, 11.797, 12.395], [3.327, 8.145, 5.857], [6.176, 5.397, 7.559], [1.805, 0.101, 7.386], [2.046, 5.593, 1.991], [6.69, 11.43, 6.142], [3.071, 4.398, 13.096], [1.139, 10.167, 3.745], [13.012, 3.976, 9.256], [5.042, 13.042, 5.647], [14.027, 7.824, 1.614], [2.097, 4.114, 10.101], [12.331, 2.344, 12.949], [5.333, 10.59, 11.767], [10.379, 10.188, 12.114], [0.842, 3.164, 5.641], [6.288, 1.514, 7.416], [8.223, 12.8, 3.25], [2.276, 8.024, 11.763], [8.059, 13.335, 10.797], [11.254, 11.579, 5.077], [6.919, 6.097, 14.395], [5.859, 4.45, 10.821], [5.177, 10.163, 2.209], [8.236, 11.225, 9.784], [3.863, 8.194, 2.077], [14.342, 5.498, 13.392], [1.138, 0.681, 11.11]], "Si": [[4.536, 7.336, 4.077], [2.698, 13.783, 11.988], [14.488, 5.648, 1.107], [7.386, 3.504, 7.117], [11.621, 8.336, 12.68], [9.933, 6.133, 10.49], [2.659, 0.675, 9.419], [6.331, 5.48, 5.283]], "Te": [[0.015, 12.885, 4.277], [1.139, 2.043, 3.352], [9.659, 9.821, 4.041], [10.343, 11.687, 7.476], [2.76, 3.382, 0.927], [13.496, 9.076, 5.259], [3.559, 7.577, 9.555], [14.542, 6.52, 5.306], [9.401, 8.87, 7.188]]}}, "run_times": ["melt and quench on a learned NEP in LAMMPS, and an anneal on PET-MAD-S 1.6, 6 runs (100 atoms): 641 to 1,455 s each on 4 vCPUs (AMD EPYC, Intel Xeon).", "r²SCAN+rVV10 relaxation in VASP, 6 runs (100 atoms): 829 to 2,202 s each on 16 vCPUs (AMD EPYC).", "r²SCAN response to a field in VASP, 4 runs (100 atoms): 1,357 to 3,701 s each on 16 vCPUs (AMD EPYC).", "r²SCAN+rVV10 force constants in VASP, 4 runs (100 atoms): 528 to 1,025 s each on 16 vCPUs (AMD EPYC, Intel Xeon).", "r²SCAN+rVV10 elastic constants in VASP, 6 runs (100 atoms): 669 to 2,875 s each on 16 vCPUs (AMD EPYC, Intel Xeon).", "HSE06 levels in VASP, 4 runs (100 atoms): 212 to 247 s each on 16 vCPUs (AMD EPYC, Intel Xeon).", "r²SCAN optical spectrum in VASP, 4 runs (100 atoms): 616 to 1,067 s each on 16 vCPUs (AMD EPYC)."]}